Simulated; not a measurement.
{"formula": "NaBiCoF6", "space_group": "P-31c", "property": "orbital make-up of the electronic states", "method": {"name": "r²SCAN+U (U = 2.3 eV on Co), with Löwdin's projections of the states", "program": "our DFT code", "known_error": "In our tests on eleven compounds of Cr to Ni, VASP's U, which acts on other orbitals than our DFT code's, gave the d states 1 to 9 points more of the valence edge, in one made the lowest empty state another band's, and moved the d states' centre up by up to 0.4 eV and the anion's p down by up to 0.6 in the five where those were compared, while another choice of orbitals often changes a share by 10 to 60% of itself."}, "notes": ["Our DFT code projects the states on free atoms' orbitals, made orthogonal by Löwdin's method, and our own script averages over energy, so counts and shares are approximate.", "A shell's centre is the mean energy of the middle 80% of its filled states, over all its element's atoms, and its marks are the means around their 10% and 90% points. Its count includes its share of the bonds, so a formally empty shell has one too.", "What a shell has below the lowest energy that is counted, as in the 2s bands of N, O and F, is left out, so its count can be short.", "Energies are from the valence-band top, and states are counted down to −12 eV, or −17 for Bi 6s. A shell may have gaps between its marks, so its centre is a mean and needn't be a level. Weight in a distant band can pull a mark far out, and the centre too.", "The U lowers the filled states of the shell that it acts on and raises the empty ones, so these figures depend on its size.", "The shares of the highest filled and the lowest empty state are means over any states that are degenerate with them. Those within 0.3 eV can differ, since a flatter band nearby can outweigh that state.", "The rest of the states lies in shells that aren't named, such as most elements' outer s, or in no orbital, as between the atoms. Most metals' empty p shells aren't projected on, so their neighbours' counts and shares take in part of that weight.", "These states are calculated without spin–orbit coupling, which would split Bi 6p.", "The remaining notes are on the crystal's structure and ground state.", "In our tests on five chlorides and bromides, the gap in r²SCAN with a U was up to 1.5 eV too narrow. We have tested no fluoride, whose gap may be several eV too narrow.", "With spin–orbit coupling a gap in r²SCAN+U is usually too narrow, so it needn't be nearer the real one than the gap without.", "r²SCAN+U can choose the wrong magnetic order, or give one to a crystal that really has none."], "caution": "The crystal's structure or ground state is in some doubt; see the notes after the results.", "values": {"filled_shells": {"Bi 6s": {"electrons_per_atom": 1.9, "centre_eV": -8.09, "lower_mark_eV": -9.9, "upper_mark_eV": -1.3}, "Bi 6p": {"electrons_per_atom": 0.9, "centre_eV": -5.02, "lower_mark_eV": -5.8, "upper_mark_eV": -3.1}, "Co 3d": {"electrons_per_atom": 7.1, "centre_eV": -2.09, "lower_mark_eV": -5.2, "upper_mark_eV": -0.1}, "F 2p": {"electrons_per_atom": 5.7, "centre_eV": -3.7, "lower_mark_eV": -5.3, "upper_mark_eV": -2.2}}, "shares_within_0.3_eV_of_the_valence_band_top_percent": {"Co 3d": 85, "F 2p": 13, "Bi 6s": 1}, "shares_within_0.3_eV_of_the_conduction_band_bottom_percent": {"Co 3d": 94, "F 2p": 3, "Bi 6p": 2, "the rest": 1}, "shares_of_the_highest_filled_state_percent": {"Co 3d": 78, "F 2p": 19, "Bi 6s": 3}, "shares_of_the_lowest_empty_state_percent": {"Co 3d": 86, "Bi 6p": 8, "F 2p": 3, "the rest": 4}}, "structure": {"cell": {"a": 5.501, "c": 9.769}, "sites": [["Na", "2c", "1/3", "2/3", 0.25], ["Bi", "2b", 0, 0, 0], ["Co", "2d", "2/3", "1/3", 0.25], ["F", "12i", 0.0282, 0.354, 0.6335]], "relaxed_in": "r²SCAN+U (U = 2.3 eV on Co)", "starting_structure": "a calculated one from the Alexandria database"}, "ground_state": {"method": "r²SCAN+U", "program": "our DFT code", "energy_above_hull_meV_per_atom": 43, "magnetic_order": "antiferromagnetic"}, "notes_on_the_results": {"notes": ["The remaining notes are on the crystal's structure and ground state.", "The electrons with a U may settle in several states, and this is the lowest that a search found in this cell.", "The ground state's band edges weren't searched for again with spin–orbit coupling, so its gap with that may be too wide."]}, "run_times": {"this_property": ["Our DFT code, r²SCAN+U single point with density of states (36 atoms, 45 k-points, 360-point k-mesh for the density of states, spin-polarised): 6.1 min on 16 vCPUs (Intel Xeon)."]}}